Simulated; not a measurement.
{"formula": "K3SrPu2O9", "space_group": "Cm", "property": "orbital make-up of the electronic states", "method": {"name": "r²SCAN+U (U = 1 eV on Pu), with Löwdin's projections of the states", "program": "dft", "known_error": "We haven't tested it with a U on an f shell, and without a U another choice of orbitals often changes a share by 10 to 60% of itself, and typically moves a centre by 0.1 eV, or by 0.3 for an early metal's d and 0.7 for a metal's p."}, "notes": ["The DFT code projects the states on free atoms' orbitals, made orthogonal by Löwdin's method, and our own script averages over energy, so counts and shares are approximate.", "A shell's centre is the mean energy of the middle 80% of its filled states, over all its element's atoms, and its marks are the means around their 10% and 90% points. Its count includes its share of the bonds, so a formally empty shell has one too.", "What a shell has below the lowest energy that is counted, as in the 2s bands of N, O and F, is left out, so its count can be short.", "Energies are from the valence-band top, and states are counted down to −12 eV, or −17 for K 3p. A shell may have gaps between its marks, so its centre is a mean and needn't be a level. Weight in a distant band can pull a mark far out, and the centre too.", "The U lowers the filled states of the shell that it acts on and raises the empty ones, so these figures depend on its size.", "In reality the 5f states of Pu are much changed by spin–orbit coupling and by correlation, which are left out, so their figures are only a rough guide.", "The shares of the highest filled and the lowest empty state are means over any states that are degenerate with them. Those within 0.3 eV can differ, since a flatter band nearby can outweigh that state.", "The rest of the states lies in shells that aren't named, such as most elements' outer s, or in no orbital, as between the atoms. Most metals' empty p shells aren't projected on, so their neighbours' counts and shares take in part of that weight.", "The empty d shell of Sr is projected on for the shares, and not for the counts.", "The d shells of Sr and Pu are wide enough to take in part of the neighbours' states, so their weight in the filled states can be too high.", "The remaining notes are on the crystal's structure and ground state.", "With spin–orbit coupling a gap in r²SCAN+U is usually too narrow, so it needn't be nearer the real one than the gap without.", "r²SCAN+U can choose the wrong magnetic order, or give one to a crystal that really has none.", "With a U, an order of the f orbitals can distort a crystal far more than it really does."], "caution": "The crystal's structure or ground state is in some doubt; see the notes after the results.", "values": {"filled_shells": {"K 3p": {"electrons_per_atom": 6.0, "centre_eV": -12.53, "lower_mark_eV": -12.7, "upper_mark_eV": -12.3}, "Pu 6d": {"electrons_per_atom": 1.6, "centre_eV": -3.67, "lower_mark_eV": -4.3, "upper_mark_eV": -2.6}, "Pu 5f": {"electrons_per_atom": 4.7, "centre_eV": -2.42, "lower_mark_eV": -3.6, "upper_mark_eV": -1.0}, "O 2p": {"electrons_per_atom": 4.6, "centre_eV": -2.54, "lower_mark_eV": -4.1, "upper_mark_eV": -1.1}}, "shares_within_0.3_eV_of_the_valence_band_top_percent": {"Pu 5f": 48, "O 2p": 47, "Pu 6d": 1, "Sr 4d": 1, "the rest": 3}, "shares_within_0.3_eV_of_the_conduction_band_bottom_percent": {"Pu 5f": 78, "O 2p": 18, "Pu 6d": 1, "Sr 4d": 1, "the rest": 3}, "shares_of_the_highest_filled_state_percent": {"O 2p": 50, "Pu 5f": 46, "Pu 6d": 1, "the rest": 3}, "shares_of_the_lowest_empty_state_percent": {"Pu 5f": 84, "O 2p": 10, "Pu 6d": 3, "Sr 4d": 1, "the rest": 2}, "other_spins_edge_below_the_valence_band_top_eV": 0.83, "other_spins_edge_above_the_conduction_band_bottom_eV": 0.09, "top_and_bottom_have_opposite_spins": false}, "structure": {"cell": {"a": 10.649, "b": 6.08, "c": 7.534, "beta": 90.41}, "sites": [["K", "2a", 0, 0, 0], ["K", "2a", 0.3329, 0, 0.3338], ["K", "2a", 0.6664, 0, 0.6549], ["Sr", "2a", 0.0013, 0, 0.4957], ["Pu", "2a", 0.3334, 0, 0.839], ["Pu", "2a", 0.6693, 0, 0.1545], ["O", "2a", 0.1998, 0, 0.6689], ["O", "2a", 0.4707, 0, 0.0152], ["O", "2a", 0.8326, 0, 0.284], ["O", "4b", 0.1019, 0.2751, 0.3122], ["O", "4b", 0.2359, 0.2511, 0.9793], ["O", "4b", 0.4207, 0.2274, 0.7025]], "relaxed_in": "r²SCAN+U (U = 1 eV on Pu)", "starting_structure": "a calculated one from the Alexandria database"}, "ground_state": {"method": "r²SCAN+U", "program": "dft", "energy_above_hull_meV_per_atom": 55, "magnetic_order": "ferrimagnetic"}, "notes_on_the_results": {"notes": ["The highest energy at which K 3p holds most of the states is −12.25 eV, and the next band begins 7.55 eV above that.", "The remaining notes are on the crystal's structure and ground state.", "The crystal's relaxation began in space group P-3m1 with 15 atoms in the primitive cell, and didn't keep that symmetry.", "The ground state's moments on plutonium are the spins alone, without the orbital moments that spin–orbit coupling brings. The real moments on plutonium, and their order, may be quite different, or they may vanish.", "The electrons with a U may settle in several states, and this is the lowest that a search found in this cell."]}, "run_times": {"this_property": ["r²SCAN+U single point with density of states, 2 runs (15 atoms, 100 k-points, 968-point k-mesh for the density of states, spin-polarised): 88 s to 2.0 min each on 16 vCPUs (AMD EPYC).", "Of these, the runs added for the analysis of the shells (methods run: r²SCAN+U) used 32 vCPU-minutes.", "Of these, the runs added for the analysis of the band edges (methods run: r²SCAN+U) used 23 vCPU-minutes.", "A calculation may also rest on runs that weren't added for it."]}}